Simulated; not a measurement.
{"formula": "Li(NH3)At", "space_group": "P2_1", "property": "refractive index and optical absorption", "method": {"name": "r²SCAN+rVV10 by independent particles, moved to HSE06's gap, without excitons, local fields, phonons or spin–orbit coupling", "program": "dft", "known_error": "In our tests on 54 crystals with direct gaps over 1.2 eV, it missed the refractive index measured below the gap by 3% on average, while Abbe numbers were about a quarter too high, and absorption near the edge was often only half the measured."}, "notes": ["Local fields would lower the index and the absorption most for light polarised perpendicular to its layers. In our tests on four layered semiconductors, that index less the one within the layers was 0.2 to 0.6 too high, so a large birefringence may be half the real one, and a small one many times too small or of the wrong sign. If p, d or f levels of At form a band edge, spin–orbit coupling mixes them, which can shrink the spread between polarisations.", "The onsets rest on HSE06's gap, which is too narrow in such halides, and leave out excitons, which lower a real edge and so take back part of that error. In our tests on five, that gap lay from 1.5 eV under the measured edge of absorption to 0.3 above it.", "The remaining notes are on the crystal's structure and ground state.", "Nearly all the compounds of At from which the hull is built are copies of like elements' compounds, so a missing competing phase is likelier than usual.", "Spin–orbit coupling, left out unless a result names it, is strong in At. In our r²SCAN tests it raised four astatides' formation energies by 0.2 eV per At atom, lowered KAtF₄'s by as much, and narrowed the astatides' gaps by up to 0.9 eV.", "The gap in r²SCAN+rVV10 is typically 20 to 30% too narrow, by our tests.", "With spin–orbit coupling a gap in r²SCAN+rVV10 is usually too narrow, so it needn't be nearer the real one than the gap without."], "caution": "Some of these results are doubtful; see the notes after them.", "structure": {"cell": {"a": 4.663, "b": 6.009, "c": 7.603, "beta": 107.68}, "sites": [["Li", "2a", 0.1721, 0, 0.345], ["N", "2a", 0.0728, 0.7693, 0.1469], ["H", "2a", 0.1113, 0.615, 0.2045], ["H", "2a", 0.146, 0.2698, 0.9336], ["H", "2a", 0.1969, 0.7784, 0.0576], ["At", "2a", 0.35, 0.7818, 0.6996]], "relaxed_in": "r²SCAN+rVV10", "starting_structure": "a guess, made by putting other elements into another crystal's structure, with its cell estimated from like compounds, by learned potentials and a fit to DFT's volumes"}, "values": {"refractive_index_at_long_wavelengths": 1.79, "electronic_permittivity": 3.21, "refractive_index_at_589_nm": 1.84, "refractive_index_at_589_nm_by_polarisation": {"along b": 1.81, "perpendicular to the ab plane": 1.84, "along a": 1.87}, "birefringence_at_long_wavelengths": 0.047, "birefringence_at_589_nm": 0.053, "abbe_number": 23, "onset_of_direct_absorption_at_1_per_μm_eV": 4.29, "onset_above_band_gap_eV": 0.08, "onset_of_direct_absorption_at_10_per_μm_eV": 4.99, "direct_absorption_at_589_nm_per_μm": 0, "efficiency_of_an_ideal_solar_cell_0.5_μm_thick_by_direct_absorption_percent": 0.0}, "ground_state": {"method": "r²SCAN+rVV10", "program": "dft", "energy_above_hull_meV_per_atom": 0, "magnetic_order": "none"}, "notes_on_the_results": {"notes": ["Every transition is moved up by 0.46 eV, which makes the least direct gap 4.21 eV, as in HSE06. That is also its band gap.", "The transition across r²SCAN+rVV10's least direct gap, at Γ, is allowed: its Kane energy 2|p|²/m is 2.64 eV, as a mean over polarisations. Another strong transition lies only 0.13 eV higher, and isn't counted.", "Some polarisation reaches 1 per μm at 4.23 eV, and at 4.36 eV all of them do, a spread of 0.14 eV. The first polarisation lies along a and the last perpendicular to the ab plane, 90° apart.", "Up to 11 eV, the mean ε₂, smoothed by 0.1 eV, has peaks of 6.2 at 6.9 eV and 4.8 at 7.8 eV.", "Spin–orbit coupling, which is left out, narrows the least direct gap by 0.86 eV, and may move the onsets by as much.", "The remaining notes are on the crystal's structure and ground state.", "The crystal's structure is within 0.1 Å of space group Cmc2_1."]}, "run_times": {"this_property": ["HSE06 single point with band energies (12 atoms, 36 k-points, bands at 6 k-points): 15 s on 16 vCPUs (AMD EPYC).", "r²SCAN+rVV10 single point with independent-particle optics, 2 runs (12 atoms, 72 k-points): 37 s (1 k-point for the optics, 23 empty bands) and 6.1 min (42 empty bands, k·p interpolation between the k-points) on 4 vCPUs.", "Together these used 31 vCPU-minutes."]}}